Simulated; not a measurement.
{"formula": "Pb2TbUS6", "space_group": "R3", "property": "refractive index and optical absorption", "method": {"name": "r²SCAN+rVV10 by independent particles, moved to HSE06's gap, without excitons, local fields, phonons or spin–orbit coupling", "program": "our DFT code", "known_error": "We have no test on magnets or with 4f electrons held in the core, and in our tests on 54 other crystals with direct gaps over 1.2 eV, it missed the refractive index measured below the gap by 3% on average."}, "notes": ["Spin–orbit coupling, which is left out, splits a partly filled f shell, and may change the gap and this spectrum markedly.", "The onsets share the error of HSE06's gap. We have no test on such magnets, and in our tests on four magnetic dioxides of actinides HSE06 missed the measured gap by 0.3 eV on average.", "The remaining notes are on the crystal's structure and ground state.", "Tb is calculated as trivalent, with its 4f electrons held in the core, so their moment and levels are left out. Its PAW file is pslibrary's, regenerated with an added f projector that was set by agreement with VASP.", "A partly filled 5f shell has several states in r²SCAN, and a calculation can end in one that is up to 0.1 eV per atom above the lowest, with another gap and another ranking of the magnetic orders.", "The ground state's moments on uranium are the spins alone, without the orbital moments that spin–orbit coupling brings. The real moments on uranium, and their order, may be quite different, or they may vanish.", "r²SCAN puts the filled 5f levels of uranium too high and the empty ones too low, so the real gap may be much wider than r²SCAN's.", "With spin–orbit coupling a gap in r²SCAN+rVV10 is usually too narrow, so it needn't be nearer the real one than the gap without.", "The ground state's values with spin–orbit coupling are our DFT code's without it, plus the changes that VASP finds in r²SCAN, since our DFT code can't add it with our PAW files that hold 4f electrons in the core.", "r²SCAN+rVV10 can choose the wrong magnetic order, or give one to a crystal that really has none."], "caution": "The crystal's structure or ground state is in some doubt; see the notes after the results.", "structure": {"cell": {"a": 7.16, "c": 18.008}, "sites": [["Pb", "3a", 0, 0, 0], ["Pb", "3a", 0, 0, 0.4965], ["Tb", "3a", 0, 0, 0.209], ["U", "3a", 0, 0, 0.7057], ["S", "9b", 0.0656, 0.3389, 0.7808], ["S", "9b", 0.0685, 0.7106, 0.2825]], "relaxed_in": "r²SCAN+rVV10", "starting_structure": "a calculated one from the Alexandria database"}, "values": {"refractive_index_at_long_wavelengths": 2.69, "electronic_permittivity": 7.24, "refractive_index_at_589_nm": 2.97, "refractive_index_at_589_nm_by_polarisation": {"across c": 3.01, "along c": 2.88}, "birefringence_at_long_wavelengths": 0.095, "birefringence_at_589_nm": 0.136, "abbe_number": null, "onset_of_direct_absorption_at_1_per_μm_eV": 2.47, "onset_above_band_gap_eV": 0.29, "onset_of_direct_absorption_at_10_per_μm_eV": 2.68, "direct_absorption_at_589_nm_per_μm": 0, "efficiency_of_an_ideal_solar_cell_0.5_μm_thick_by_direct_absorption_percent": 11.5}, "ground_state": {"method": "r²SCAN+rVV10", "program": "our DFT code", "energy_above_hull_meV_per_atom": 50, "magnetic_order_without_4f_moments": "antiferromagnetic"}, "notes_on_the_results": {"notes": ["Every transition is moved up by 0.95 eV, which makes the least direct gap 2.36 eV, as in HSE06. The band gap in HSE06 is 2.18 eV, and without phonons nothing is absorbed between the two.", "The transition across r²SCAN+rVV10's least direct gap is forbidden or nearly so: its Kane energy 2|p|²/m is under 0.01 eV. The first transition at that point whose mean Kane energy is 1 eV or more lies 2.42 eV higher.", "Some polarisation reaches 1 per μm at 2.43 eV, and at 2.62 eV all of them do, a spread of 0.19 eV. By axis, it is first reached at 2.43 eV across c and 2.62 eV along c. In between, the strongest absorption falls back to 1.1 per μm, at 2.56 eV.", "Up to 9 eV, the mean ε₂, smoothed by 0.1 eV, has a peak of 14 at 5.3 eV.", "The mean index rises by 0.3977 from 656 to 486 nm, for an Abbe number of 5.0, which doesn't count, since the crystal absorbs at or near those wavelengths.", "Sunlight (AM1.5G) offers 10.9 mA/cm² above the band gap of 2.18 eV, of which a film 500 nm thick on a mirror, with no reflection at its front, absorbs 6.7 by direct transitions. With only the radiative loss of a perfect absorber with that gap, a film's efficiency would be 11.5%.", "In a magnet one shift for all transitions is crude, and those within an ion's own shell, which colour many such crystals, are missing. With Pb and uranium, spin–orbit coupling could lower the edge by anything from almost nothing to about 1.2 eV, and no value from this spectrum is corrected for that. If p, d or f levels of Pb and uranium form a band edge, spin–orbit coupling mixes them, which can brighten a weak or forbidden transition, though not one that parity forbids, and can shrink the spread between polarisations. The 4f electrons of Tb are held in the core, so every transition from or to them is missing, and the real crystal can absorb light below these onsets. r²SCAN+rVV10 misplaces the f levels of uranium, so the transitions from or to them are unreliable.", "The remaining notes are on the crystal's structure and ground state.", "The spins lie 7.2 Å or more apart and hardly couple, so they would be paramagnetic at all but the lowest temperatures.", "The ground state's band edges weren't searched for again with spin–orbit coupling, so its gap with that may be too wide."]}, "run_times": {"this_property": ["Our DFT code, HSE06 single point with band energies (20 atoms, 16 k-points, bands at 2 k-points, spin-polarised): 4.2 min on 16 vCPUs (AMD EPYC).", "Our DFT code, HSE06 single point with band energies (20 atoms, 16 k-points, bands at 2 k-points, spin-polarised): 2.4 min on 32 vCPUs (AMD EPYC).", "Our DFT code, PBEsol+U single point, 2 runs (20 atoms, 4 k-points, spin-polarised): 7 to 9 s each on 4 vCPUs (AMD EPYC).", "Our DFT code, PBEsol+U search for the lowest filling of the orbitals (20 atoms, 4 k-points, spin-polarised, light settings): 7 s on 4 vCPUs (AMD EPYC).", "Our DFT code, r²SCAN+rVV10 single point with independent-particle optics, 2 runs (20 atoms, 81 k-points, spin-polarised): 99 s (1 k-point for the optics, 65 empty bands) and 12 min (130 empty bands, k·p interpolation between the k-points) on 16 vCPUs.", "Together these used 6.0 vCPU-hours."]}}